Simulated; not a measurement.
{"formula": "CsPr(SO4)2", "space_group": "Pnna", "property": "relaxed structure and formation energy", "method": {"name": "r²SCAN", "program": "our DFT code", "known_error": "On compounds of trivalent lanthanides with 4f in the core in our tests, it missed measured volumes by 1.5% and five formation enthalpies by 0.1 eV per atom on average. Its competing phases and elements may have used any of our builds. Put on one zero, their energies agreed within 0.13 meV per atom in nine of ten, but about one magnetic run in fifty ended in another state."}, "notes": ["A learned potential took the relaxation's first steps, and DFT finished it. No distortion of lower symmetry was looked for, except any that an order of spins or orbitals brings, so the crystal may be unstable against one.", "The hull is built from a list of measured and predicted phases of these elements, in the same method. Most of those were relaxed by a learned potential and then loosely by DFT, which in a few left the potential's cell as it was.", "A label such as O1 counts that element's sites, in the structure's order.", "Our list of phases has no other structure of this formula, so none was compared.", "Pr is calculated as trivalent, with its 4f electrons held in the core, so their moment and levels are left out. Its PAW file is pslibrary's, regenerated with an added f projector that was set by agreement with VASP.", "Holding 4f in the core leaves false steps in formation energy from one lanthanide to the next. In our tests against measurement, and relative to La₂O₃, the sesquioxides in plain r²SCAN are bound too weakly by 0.4 eV for each Pr, 0.25 for Nd and 0.1 for Sm, and too strongly by up to 0.1 for Tb to Er and 0.2 for Tm. Gd's and Lu's, with 4f in the valence, are 0.15 and 0.2 too weak on that scale. The steps are smaller in alloys. The energy above the hull mostly cancels these steps. A frozen 4f shell overstates the lanthanides' contraction. In our r²SCAN tests against measured cells, insulators' volumes were typically 2% too large with Pr or Nd and 1 to 2% too small with Dy to Tm, against 0.5% too large with Y, La or Lu. Pr's filled 4f level can really lie above the anions' bands, and narrow the gap greatly. Pr₂O₃'s measured optical gap is 3.9 eV (quoted by Boust et al., arXiv:2110.00400), while in our test HSE06 gave 5.3 with Pr's 4f shell frozen.", "The gap in r²SCAN is usually too narrow, unless a real 4f level lies inside it."], "structure": {"cell": {"a": 9.636, "b": 14.142, "c": 5.493}, "sites": [["Cs", "4d", 0.0771, 0.25, 0.25], ["Pr", "4c", 0.25, 0, 0.6768], ["S", "8e", 0.0856, 0.5851, 0.2629], ["O", "8e", 0.0619, 0.1138, 0.776], ["O", "8e", 0.0956, 0.0166, 0.3033], ["O", "8e", 0.1523, 0.6025, 0.5008], ["O", "8e", 0.1576, 0.6387, 0.0672]], "relaxed_in": "r²SCAN", "before_relaxation": {"source": "a measured one from the Crystallography Open Database", "space_group": "Pnna", "cell": {"a": 9.497, "b": 14.106, "c": 5.457}, "sites": [["Cs", "4d", 0.078, 0.25, 0.25], ["Pr", "4c", 0.25, 0, 0.6833], ["S", "8e", 0.0849, 0.5864, 0.2618], ["O", "8e", 0.0637, 0.1162, 0.7739], ["O", "8e", 0.0935, 0.0159, 0.2978], ["O", "8e", 0.1533, 0.6051, 0.4991], ["O", "8e", 0.1581, 0.6371, 0.0614]]}}, "values": {"formation_energy_eV_per_atom": -2.269, "energy_above_hull_meV_per_atom": 0, "band_gap_eV": 6.09, "gap_is_direct": true, "least_direct_gap_eV": 6.09, "density_g_per_cm3": 4.13, "volume_Å3_per_atom": 15.59, "magnetic_order_without_4f_moments": "none", "dimensions_of_bonding": 3, "is_polar": false, "nearest_neighbours_Å": {"S–O": 1.48, "Pr–O": 2.47, "Cs–O": 3.17}, "neighbours": {"Cs": "14 O at 3.17 to 3.61 Å", "Pr": "8 O (2 at 2.47, 2 at 2.48 and 4 at 2.54 Å) [2 more O at 3.34 Å]", "S": "4 O (2 at 1.48 and 2 at 1.49 Å)", "O1, O3 and O4": "1 S at 1.48 to 1.49 Å, 1 Pr at 2.47 to 2.54 Å and 2 Cs at 3.17 to 3.61 Å", "O2": "1 S at 1.49 Å, 1 Pr at 2.54 Å and 1 Cs at 3.32 Å"}, "shortest_distances_of_other_pairs_Å": {"Cs–S": 3.88}, "lowest_mixture_of_other_formulas": [{"formula": "Pr2(SO4)3", "space_group": "C2/c", "share_of_atoms": 0.708, "formation_energy_eV_per_atom": -2.301, "structure_is_from": "the Materials Project"}, {"formula": "Cs2SO4", "space_group": "Pnma", "share_of_atoms": 0.292, "formation_energy_eV_per_atom": -2.043, "structure_is_from": "the Materials Project"}], "energy_above_that_mixture_meV_per_atom": -42}, "measured": ["Measured at an unlisted temperature: a = 9.497 Å, b = 14.106 Å and c = 5.457 Å (Monatshefte für Chemie 109, 1305, 1978; COD 1527200). The relaxed volume is 2.4% larger. In the measured cell, the relaxed fractional coordinates put every atom within 0.04 Å of its measured place.", "Measured: density 4.236 g/cm³ (orthorhombic, single crystal, X-ray density).", "Measured: volume 15.23 Å³/atom (diffraction)."], "notes_on_the_results": {"notes": ["Through its 8 O, Pr shares edges with 2 S, and corners with 4 S. Through its 4 O, S shares an edge with 1 Pr, and corners with 2 Pr. That count leaves out Cs.", "The formation energy is relative to bcc Cs, double hcp Pr, orthorhombic S₈ and O₂ molecules.", "The relaxed crystal is itself among the listed phases, one from the Materials Project, and the Materials Project or the COD lists a sample in its space group.", "No moments survive from a start with parallel spins.", "The band gap is direct, at Γ."]}, "run_times": {"relaxation_and_ground_state": ["The learned potential PET-OMat, first guess at the structure, which DFT may not use (48 atoms): 11 s on 4 vCPUs (AMD EPYC).", "Our DFT code, r²SCAN single point, 2 runs (48 atoms): 18 s (16 k-points, spin-polarised) and 25 s (60 k-points) on 16 vCPUs (AMD EPYC).", "Our DFT code, r²SCAN relaxation (48 atoms, 16 k-points, 6 steps): 22 s on 16 vCPUs (AMD EPYC).", "Our DFT code, r²SCAN single point with band energies, 2 runs (48 atoms, 16 k-points): 11 s (bands at 4 k-points) and 30 s (bands at 36 k-points) on 16 vCPUs (AMD EPYC).", "Together these used 29 vCPU-minutes."]}}